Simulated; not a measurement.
{"formula": "NbHS2", "space_group": "R3m", "property": "spin–orbit splittings at the band edges", "method": {"name": "r²SCAN with spin–orbit coupling", "program": "dft", "known_error": "In our tests on 11 semiconductors with no atom heavier than tellurium, r²SCAN's split-off energies were typically 5% under the measured ones (in Carrier and Wei, arXiv:cond-mat/0403409), while its gaps are usually too narrow, and its spin splittings have had only one test against measurement (Sakano et al., arXiv:1205.3005)."}, "notes": ["The bands, and so the gap, were made self-consistent with spin–orbit coupling, with no atom moved.", "Coordinates of k are in the reciprocal axes of the conventional cell.", "The remaining notes are on the crystal's structure and ground state.", "The gap in r²SCAN+rVV10 is typically 20 to 30% too narrow, by our tests."], "values": {"r²SCAN_gap_without_the_coupling_eV": 1.91, "r²SCAN_gap_with_the_coupling_eV": 1.88, "valence_top_at": "near k = (0.04, 0.05, 1.49)", "conduction_bottom_at": "near k = (0.18, 0.18, 0.01)", "valence_spin_splitting_meV": 1, "conduction_spin_splitting_meV": 42}, "structure": {"cell": {"a": 3.329, "c": 18.925}, "sites": [["Nb", "3a", 0, 0, 0], ["H", "3a", 0, 0, 0.3331], ["S", "3a", 0, 0, 0.5803], ["S", "3a", 0, 0, 0.7529]], "relaxed_in": "r²SCAN+rVV10", "starting_structure": "a calculated one from the Alexandria database"}, "ground_state": {"method": "r²SCAN+rVV10", "program": "dft", "energy_above_hull_meV_per_atom": 0, "magnetic_order": "none"}, "notes_on_the_results": {"notes": ["Without the coupling, neither edge is a threefold level that lies clear of the other bands, so no split-off energy is given.", "Spins at the valence edge: the band's two branches lie within 1 meV of each other. The edge lies 0.162 Å⁻¹ from the zone-boundary point k = (0, 0, 1.5), where time reversal makes them meet, and 103 meV higher than the band there. That is more than the splitting, so the edge has been moved by something else, and no linear coefficient describes it.", "Spins at the conduction edge: the band's two branches lie 42 meV apart. The edge is a valley away from the k-points at which time reversal makes them meet, so it has no linear coefficient."]}, "run_times": {"this_property": ["r²SCAN single point, 2 runs (4 atoms): 2 s (196 k-points) and 4 s (722 k-points) on 4 vCPUs (AMD EPYC).", "r²SCAN single point with band energies, 4 runs (4 atoms, 196 k-points): from 3 s (bands at 11 k-points) to 5 s (bands at 52 k-points) on 4 vCPUs (AMD EPYC), summing to 17 s.", "r²SCAN+SOC single point with band energies (4 atoms, 196 k-points, with a search for the band edges over many further k-points): 11 s on 4 vCPUs (AMD EPYC).", "Together these used 2.3 vCPU-minutes."]}}